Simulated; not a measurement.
{"formula": "Be5Te3Se2", "space_group": "I-4m2", "property": "refractive index and optical absorption", "method": {"name": "r²SCAN with spin–orbit coupling, by independent particles, with the shift that would give HSE06's gap without the coupling, and without excitons, local fields or phonons", "program": "dft", "known_error": "In our tests it missed 15 measured gaps of compounds of Tl, Pb or Bi by 0.4 eV on average, mostly too low, and eight refractive indices were 4% too high."}, "notes": ["Each transition is smeared by 0.1 eV, which limits how well an onset is placed.", "The onsets share the error of HSE06's gap. In our tests on 150 semiconductors to which it gave 1 to 4 eV, HSE06 missed the measured gap by 0.3 eV on average, and was up to about 1 eV too narrow in ionic ones.", "The remaining notes are on the crystal's structure and ground state.", "The gap in r²SCAN is typically 20 to 30% too narrow, by our tests.", "With spin–orbit coupling a gap in r²SCAN is usually too narrow, so it needn't be nearer the real one than the gap without."], "values": {"refractive_index_at_long_wavelengths": 2.53, "electronic_permittivity": 6.39, "refractive_index_at_589_nm": 2.65, "refractive_index_at_589_nm_by_polarisation": {"across c": 2.65, "along c": 2.66}, "birefringence_at_long_wavelengths": 0.011, "birefringence_at_589_nm": 0.015, "abbe_number": null, "onset_of_direct_absorption_at_1_per_μm_eV": 3.77, "onset_above_band_gap_eV": 1.38, "onset_of_direct_absorption_at_10_per_μm_eV": 4.52, "direct_absorption_at_589_nm_per_μm": 0, "efficiency_of_an_ideal_solar_cell_0.5_μm_thick_by_direct_absorption_percent": 1.3}, "structure": {"cell": {"a": 3.871, "c": 27.198}, "sites": [["Be", "2a", 0, 0, 0], ["Be", "4e", 0, 0, 0.1968], ["Be", "4e", 0, 0, 0.4098], ["Te", "2c", 0, 0.5, 0.25], ["Te", "4f", 0, 0.5, 0.6437], ["Se", "4f", 0, 0.5, 0.0451]], "relaxed_in": "r²SCAN", "starting_structure": "a calculated one, made by putting other elements into a structure from the Materials Project or the Crystallography Open Database and relaxing it with the learned potential PET-OMat"}, "ground_state": {"method": "r²SCAN", "program": "dft", "energy_above_hull_meV_per_atom": 34, "magnetic_order": "none"}, "notes_on_the_results": {"notes": ["Every transition is moved up by 0.33 eV, which without the coupling would make the least direct gap 2.70 eV, as in HSE06. The coupling narrows r²SCAN's least direct gap by 0.27 eV, to 2.11 eV, which the shift makes 2.43 eV. It narrows r²SCAN's band gap by 0.27 eV, and the same change turns the 2.66 eV in HSE06 into 2.39 eV.", "Direct absorption that is under 1 per μm, but can still matter in a thick piece, begins at the least direct gap of 2.43 eV.", "Some polarisation reaches 1 per μm at 3.68 eV, and at 3.81 eV all of them do, a spread of 0.14 eV. By axis, it is first reached at 3.81 eV across c and 3.68 eV along c.", "Up to 9 eV, the mean ε₂, smoothed, has a peak of 23 at 6.1 eV.", "The mean index rises by 0.0983 from 656 to 486 nm, for an Abbe number of 16.8, which doesn't count, since the crystal absorbs at or near those wavelengths.", "Sunlight (AM1.5G) offers 7.7 mA/cm² above the band gap of 2.39 eV, of which a film 500 nm thick on a mirror, with no reflection at its front, absorbs 0.7. With only the radiative loss of a perfect absorber with that gap, a film's efficiency would be 1.3%.", "Without the coupling, by the same functional and shift, absorption would reach 1 per μm at 3.91 eV, which is 1.25 eV above its band gap of 2.66 eV; the spread between polarisations would be 0.18 eV; the index at 589 nm would be 2.65; a film's efficiency would be 0.9%."]}, "run_times": {"this_property": ["r²SCAN single point (10 atoms, 49 k-points): 5 s on 4 vCPUs (AMD EPYC).", "HSE06 single point with band energies (10 atoms, 49 k-points, bands at 3 k-points): 30 s on 16 vCPUs (AMD EPYC).", "r²SCAN+SOC single point with band energies (10 atoms, 49 k-points, with a search for the band edges over many further k-points): 56 s on 16 vCPUs (AMD EPYC).", "r²SCAN+SOC single point with independent-particle optics (10 atoms, 81 k-points, 10,125-point k-mesh for the optics, 80 empty bands): 16 min on 32 vCPUs (AMD EPYC).", "r²SCAN single point with independent-particle optics (10 atoms, 81 k-points, 10,125-point k-mesh for the optics, 40 empty bands): 4.2 min on 16 vCPUs (AMD EPYC).", "r²SCAN single point with independent-particle optics (10 atoms, 81 k-points, 40 empty bands): 1.7 min on 4 vCPUs (AMD EPYC).", "Together these used 10 vCPU-hours."]}}